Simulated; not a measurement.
{"series": "Defects on B's site in BP, at a charge of −1, as scatterers of heat", "what_changes": "the guest", "about": "These values are gathered from the members' own records, and the series may have further members that aren't given here. A pair of members is compared in the methods that have both. The methods disagree on it if two put it in opposite orders, each by more than any stated margin, and it's otherwise too close to tell if one is within that margin. Signs are counted likewise. A percentage is null where the mean size is within the margin. Agreement between methods doesn't show that they're right.", "quantities": [{"quantity": "the thermal resistivity that 1e20 defects per cm³ add at 300 K, in m K/kW", "methods_and_checks": ["Each value is from VASP's force constants in that method, our T-matrix for one defect, and phono3py's Boltzmann equation, with our own sum over the three lowest branches. HSE06 and PBEsol take part of their force constants from r²SCAN, so the three aren't independent. Scattering by free carriers is left out, and for dopants that give them the measured added resistivity is typically four times r²SCAN's. For other impurities r²SCAN's is typically off by a factor of 1.6, either way. Both missed our pass mark of 1.5. Defects nearly always lower the conductivity, so the tally of signs says little here."], "members": [{"member": "Be", "r²SCAN": 0.84, "HSE06": 0.865, "PBEsol": 0.95}, {"member": "Mg", "r²SCAN": 4.25, "HSE06": 4.09, "PBEsol": 4.47}, {"member": "Cr", "r²SCAN": 4.09, "HSE06": 4.02, "PBEsol": 4.28}, {"member": "Ni", "note": "It's rough in every method, for a reason that its own record gives.", "r²SCAN": 7.81, "HSE06": 9.22, "PBEsol": 7.88}, {"member": "Mo", "r²SCAN": 5.44, "HSE06": 5.18, "PBEsol": 5.49}, {"member": "W", "r²SCAN": 6.84, "HSE06": 6.5, "PBEsol": 6.84}], "agreement": {"all methods": {"on_each_member's_sign": {"agree": 6, "disagree": 0}, "on_each_pair's_order": {"agree": 15, "disagree": 0}}, "HSE06 against r²SCAN": {"on_each_member's_sign": {"agree": 6, "disagree": 0}, "on_each_pair's_order": {"agree": 15, "disagree": 0}, "mean_difference": 0.101, "mean_absolute_difference_as_percent_of_the_mean_size": 7.7, "mean_absolute_difference_in_changes_between_members_as_percent_of_their_mean_size": 21.9}, "PBEsol against r²SCAN": {"on_each_member's_sign": {"agree": 6, "disagree": 0}, "on_each_pair's_order": {"agree": 15, "disagree": 0}, "mean_difference": 0.107, "mean_absolute_difference_as_percent_of_the_mean_size": 2.2, "mean_absolute_difference_in_changes_between_members_as_percent_of_their_mean_size": 3.5}}}, {"quantity": "the fall in the conductivity, as a mean over directions, at 300 K with 1e20 defects per cm³, in per cent", "methods_and_checks": ["Each value is from VASP's force constants in that method, our T-matrix for one defect, and phono3py's Boltzmann equation, with our own sum over the three lowest branches. HSE06 and PBEsol take part of their force constants from r²SCAN, so the three aren't independent. Scattering by free carriers is left out, and for dopants that give them the measured added resistivity is typically four times r²SCAN's. For other impurities r²SCAN's is typically off by a factor of 1.6, either way. Both missed our pass mark of 1.5. Defects nearly always lower the conductivity, so the tally of signs says little here."], "members": [{"member": "Be", "r²SCAN": 27.5, "HSE06": 30.7, "PBEsol": 31.1}, {"member": "Mg", "r²SCAN": 65.7, "HSE06": 67.7, "PBEsol": 68.0}, {"member": "Cr", "r²SCAN": 64.9, "HSE06": 67.4, "PBEsol": 67.0}, {"member": "Ni", "note": "It's rough in every method, for a reason that its own record gives.", "r²SCAN": 77.9, "HSE06": 82.5, "PBEsol": 78.9}, {"member": "Mo", "r²SCAN": 71.1, "HSE06": 72.7, "PBEsol": 72.3}, {"member": "W", "r²SCAN": 75.5, "HSE06": 76.9, "PBEsol": 76.5}], "agreement": {"margin": 1.0, "all methods": {"on_each_member's_sign": {"agree": 6, "disagree": 0}, "on_each_pair's_order": {"agree": 14, "disagree": 0, "too_close_to_tell": 1}}, "HSE06 against r²SCAN": {"on_each_member's_sign": {"agree": 6, "disagree": 0}, "on_each_pair's_order": {"agree": 14, "disagree": 0, "too_close_to_tell": 1}, "mean_difference": 2.55, "mean_absolute_difference_as_percent_of_the_mean_size": 4.0, "mean_absolute_difference_in_changes_between_members_as_percent_of_their_mean_size": 7.4}, "PBEsol against r²SCAN": {"on_each_member's_sign": {"agree": 6, "disagree": 0}, "on_each_pair's_order": {"agree": 14, "disagree": 0, "too_close_to_tell": 1}, "mean_difference": 1.87, "mean_absolute_difference_as_percent_of_the_mean_size": 2.9, "mean_absolute_difference_in_changes_between_members_as_percent_of_their_mean_size": 6.2}}}, {"quantity": "the guest's mean stiffness against being moved alone, as a change in per cent from that of the atom that it replaces", "methods_and_checks": ["Each value is from VASP's force constants in that method, our T-matrix for one defect, and phono3py's Boltzmann equation, with our own sum over the three lowest branches. HSE06 and PBEsol take part of their force constants from r²SCAN, so the three aren't independent. Scattering by free carriers is left out, and for dopants that give them the measured added resistivity is typically four times r²SCAN's. For other impurities r²SCAN's is typically off by a factor of 1.6, either way. Both missed our pass mark of 1.5."], "members": [{"member": "Be", "r²SCAN": -19.0, "HSE06": -19.0, "PBEsol": -18.0}, {"member": "Mg", "r²SCAN": -20.0, "HSE06": -24.0, "PBEsol": -25.0}, {"member": "Cr", "r²SCAN": 33.0, "HSE06": 25.0, "PBEsol": 30.0}, {"member": "Ni", "note": "It's rough in every method, for a reason that its own record gives.", "r²SCAN": -9.0, "HSE06": -16.0, "PBEsol": -10.0}, {"member": "Mo", "r²SCAN": 49.0, "HSE06": 41.0, "PBEsol": 42.0}, {"member": "W", "r²SCAN": 70.0, "HSE06": 63.0, "PBEsol": 63.0}], "agreement": {"margin": 2.0, "all methods": {"on_each_member's_sign": {"agree": 6, "disagree": 0}, "on_each_pair's_order": {"agree": 14, "disagree": 0, "too_close_to_tell": 1}}, "HSE06 against r²SCAN": {"on_each_member's_sign": {"agree": 6, "disagree": 0}, "on_each_pair's_order": {"agree": 14, "disagree": 0, "too_close_to_tell": 1}, "mean_difference": -5.67, "mean_absolute_difference_as_percent_of_the_mean_size": 17.0, "mean_absolute_difference_in_changes_between_members_as_percent_of_their_mean_size": 7.5}, "PBEsol against r²SCAN": {"on_each_member's_sign": {"agree": 6, "disagree": 0}, "on_each_pair's_order": {"agree": 14, "disagree": 0, "too_close_to_tell": 1}, "mean_difference": -3.67, "mean_absolute_difference_as_percent_of_the_mean_size": 12.0, "mean_absolute_difference_in_changes_between_members_as_percent_of_their_mean_size": 8.6}}}]}